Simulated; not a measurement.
{"formula": "FeNiPt6", "space_group": "P4/mmm", "property": "relaxed structure and formation energy", "method": {"name": "r²SCAN", "program": "our DFT code", "known_error": "On magnetic metals in our tests, it missed measured formation enthalpies by 0.08 eV per atom and volumes by 2% on average. Its competing phases and elements may have used one too. Put on one zero, their energies agreed within 0.13 meV per atom in nine of ten, but about one magnetic run in fifty ended in another state."}, "notes": ["A learned potential took the relaxation's first steps, and DFT finished it. No distortion of lower symmetry was looked for, except any that an order of spins or orbitals brings, so the crystal may be unstable against one.", "The values with spin–orbit coupling rest on a further run, with no atom moved and the spins started along c. All the others leave it out. In our tests on six compounds, our DFT code and VASP differed by 0.01 eV per atom on average in the coupling's effect on the formation energy.", "The hull is built from a list of measured and predicted phases of these elements, in the same method. Most of those were relaxed by a learned potential and then loosely by DFT, which in a few left the potential's cell as it was.", "In our tests the cohesive energies of 22 transition metals missed by 0.4 eV per atom on average, and a compound carries its elements' errors in proportion.", "The states at the Fermi level are averaged over about 0.1 eV.", "A label such as Pt1 counts that element's sites, in the structure's order.", "The formation energy is relative to ferromagnetic bcc Fe, ferromagnetic fcc Ni and fcc Pt.", "Our list of phases has no other structure of this formula, so none was compared.", "The relaxed crystal is itself among the listed phases, one from the Materials Project.", "r²SCAN puts the magnetic metals Cr, Fe and Co too low in energy beside many of their compounds, so one that has been made can seem unstable, most of all where that element is among its competing phases. In our tests, the formation energies of CoSb, Co₂P, Zr₂Co, HfCo₂, FeGe, FeSi and Cr₃Si lay about 0.1 to 0.2 eV per atom above measured ones, but those of Pt's alloys with Cr or Fe (CrPt₃, FePt, FePt₃ and Fe₃Pt) lay about as far below.", "r²SCAN can give a metal moments that are too large, or that the real one lacks, and can choose the wrong order."], "values": {"formation_energy_eV_per_atom": -0.197, "energy_above_hull_meV_per_atom": 17, "cohesive_energy_eV_per_atom": 5.62, "band_gap_eV": 0.0, "states_at_fermi_level_per_eV_per_atom": 0.92, "unenhanced_sommerfeld_coefficient_mJ_per_K2_per_mol_of_atoms": 2.16, "density_g_per_cm3": 18.43, "volume_Å3_per_atom": 14.47, "magnetic_order": "ferromagnetic", "kind_of_order_is_decided_in_this_method": true, "net_moment_μB_per_formula_unit": 6.12, "formation_energy_with_spin_orbit_eV_per_atom": -0.181, "band_gap_with_spin_orbit_eV": 0.0, "states_at_fermi_level_with_spin_orbit_per_eV_per_atom": 0.98, "dimensions_of_bonding": 3, "is_polar": false, "nearest_neighbours_Å": {"Fe–Pt": 2.73, "Pt–Pt": 2.73, "Ni–Pt": 2.74}, "neighbours": {"Fe": "12 Pt (8 at 2.73 and 4 at 2.74 Å) [cuboctahedron]", "Ni": "12 Pt at 2.74 Å [cuboctahedron]", "Pt1": "8 Pt at 2.73 Å and 4 Fe at 2.74 Å [cuboctahedron]", "Pt2": "8 Pt at 2.74 Å and 4 Ni at 2.74 Å [cuboctahedron]", "Pt3": "2 Fe at 2.73 Å, 8 Pt (2 at 2.73 and 6 at 2.74 Å) and 2 Ni at 2.74 Å [cuboctahedron]"}, "shortest_distances_of_other_pairs_Å": {"Fe–Ni": 3.86, "Fe–Fe": 3.87, "Ni–Ni": 3.87}, "lowest_mixture_of_other_formulas": [{"formula": "FeNi2Pt6", "space_group": "Fmmm", "share_of_atoms": 0.562, "formation_energy_eV_per_atom": -0.224, "structure_is_by_analogy": true}, {"formula": "FePt5", "space_group": "Cmmm", "share_of_atoms": 0.25, "formation_energy_eV_per_atom": -0.225, "structure_is_from": "OQMD"}, {"formula": "FePt8", "space_group": "I4/mmm", "share_of_atoms": 0.188, "formation_energy_eV_per_atom": -0.168, "structure_is_from": "Alexandria"}], "energy_above_that_mixture_meV_per_atom": 17}, "structure": {"cell": {"a": 3.873, "c": 7.717}, "sites": [["Fe", "1a", 0, 0, 0], ["Ni", "1b", 0, 0, 0.5], ["Pt", "1c", 0.5, 0.5, 0], ["Pt", "1d", 0.5, 0.5, 0.5], ["Pt", "4i", 0, 0.5, 0.2491]], "relaxed_in": "r²SCAN", "before_relaxation": {"source": "a calculated one from the Materials Project", "space_group": "P4/mmm", "cell": {"a": 3.878, "c": 7.714}, "sites": [["Fe", "1a", 0, 0, 0], ["Ni", "1b", 0, 0, 0.5], ["Pt", "1c", 0.5, 0.5, 0], ["Pt", "1d", 0.5, 0.5, 0.5], ["Pt", "4i", 0, 0.5, 0.2487]]}}, "run_times": {"relaxation_and_ground_state": ["The learned potential PET-OMat, first guess at the structure, which DFT may not use (8 atoms): 10 s on 4 vCPUs (AMD EPYC).", "Our DFT code, r²SCAN single point, 13 runs: from 6 s (8 atoms, 384 k-points, light settings) to 4.9 min (16 atoms, 250 k-points, spin-polarised, light settings) on 4 vCPUs, summing to 13 min.", "Our DFT code, r²SCAN relaxation, 3 runs (spin-polarised, 4 steps): from 30 s (8 atoms, 384 k-points) to 76 s (16 atoms, 160 k-points) on 4 vCPUs, summing to 2.6 min.", "Our DFT code, r²SCAN relaxation (16 atoms, 400 k-points, spin-polarised, 4 steps): 37 s on 16 vCPUs (AMD EPYC).", "Our DFT code, r²SCAN single point, 2 runs (spin-polarised, light settings): 32 s (8 atoms, 384 k-points) and 51 s (16 atoms, 192 k-points) on 4 vCPUs (AMD EPYC 9R45).", "Our DFT code, r²SCAN single point with band energies (8 atoms, 810 k-points, bands at 175 k-points, spin-polarised): 55 s on 4 vCPUs (Intel Xeon Platinum 8488C).", "Our DFT code, r²SCAN single point with density of states (8 atoms, 216 k-points, 1,728-point k-mesh for the density of states, spin-polarised): 47 s on 4 vCPUs (Intel Xeon Platinum 8488C).", "Our DFT code, r²SCAN+SOC single point with density of states (8 atoms, 216 k-points, 1,728-point k-mesh for the density of states): 6.7 min on 4 vCPUs (Intel Xeon 6975P-C).", "Together these used 1.9 vCPU-hours."]}}